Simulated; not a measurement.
{"material": "amorphous SiO₂/largely crystalline HfO₂ with an oxide layer of 75% Sm and 25% Ga", "family": "dipole layers between amorphous silica and largely crystalline hafnia", "design": {"dopant": "Sm", "codopant": "Ga", "share": 25}, "added_cations_1e14_per_cm2": {"Ga": 1.81, "Sm": 5.44}, "method": "Learned potentials made this structure. NEP89 quenched the two films, and PET-MAD relaxed them, and then, with every mass set to 25 u, melted the middle of the stack at 5000 K, held it at 3200 K for 4.5 ps, cooled it to 1400 K in 9 ps and then to 100 K, and relaxed it. r²SCAN in our DFT code at 500 eV (PAW, Γ point, dipole correction) then relaxed it for up to 12 steps, towards 0.12 eV/Å. Atoms tagged 0 stayed where the potentials put them, and those tagged 2 moved as one body. The undoped stacks' and crystalline oxides' values were calculated beforehand in our DFT code, with the same PAW files. A threshold shift is the vacuum step of a blank, which is the same stack with a layer of HfO₂, less this stack's. The learned potential is poor for open 4f shells, so it melted Y in place of Sm, and only the DFT relaxation tells the two apart. There Sm is trivalent, with its 4f electrons held in the core, so their levels are left out of the gap.", "check_against_measurements": "This method missed its check: for six elements, differences between mean shifts were 0.32 V off, where 0.25 was allowed and predicting no change gives 0.44. That supports a large change's direction, and not its size. The other quantities are unchecked. No measured shift was compared for Ga. No measured shift was compared for Sm.", "limits": "There is no silicon channel, gate metal or fixed charge, and the layer was put at the interface by hand. The potentials have no explicit long-range electrostatics. PET-MAD's energies favour large dipoles more than r²SCAN's do, so it probably exaggerates differences between layers. The slab's free faces can set its gap. The melt's height is fixed by an assumed volume for each oxide, which the added thickness mostly repeats.", "note": "This is one small glass. Its step scatters from glass to glass by 0.6 to 1.2 V, depending on the layer, so only the mean of many is a prediction. A state's shares are as our DFT code divides it among the atoms, and another division would give other shares.", "caution": "Some of these results are doubtful; see the notes after them.", "zero_of_the_shifts": "The blank only adds HfO₂ to HfO₂, which should shift nothing, yet its vacuum step lies 0.26 ± 0.05 V from that of the stack with no layer, for an unknown cause. So the zero of these shifts is unsure by about that much, and those from the blank were mostly more negative than the measured ones.", "threshold_shift_of_all_cells_V": {"mean": -0.354, "standard_error": 0.072, "cells": 126, "mean_from_the_stack_with_no_layer": -0.102}, "r2SCAN": {"vacuum_step_hafnia_less_silica_eV": -0.827, "slab_gap_eV": 4.07, "highest_filled_state_shares": {"O": 0.93, "Si": 0.0, "Hf": 0.0, "Sm": 0.03, "Ga": 0.03}, "lowest_empty_state_shares": {"O": 0.54, "Si": 0.04, "Hf": 0.27, "Sm": 0.08, "Ga": 0.08}, "threshold_shift_V": -0.468, "largest_force_left_eV_per_angstrom": 0.105, "dopants": {"Ga": {"effective_coordination_number": 3.82, "oxygen_bond_angstrom": 1.868, "share_of_its_oxygens_on_Si": 0.5, "share_of_its_oxygens_on_Hf": 0.25}, "Sm": {"effective_coordination_number": 5.58, "oxygen_bond_angstrom": 2.337, "share_of_its_oxygens_on_Si": 0.62, "share_of_its_oxygens_on_Hf": 0.42}}, "Si_O_Si_bridges": 38, "oxygens_on_one_Si": 20, "O_O_bonds": 0}, "structure_from_the_learned_potentials": {"cell_angstrom": [10.5, 10.5, 29.0], "elements": "O O Si O O O O Si O O O Si O O O Si O Si Si O O O O O O O Si O Si Si O O O Si O O Si O Si O Si O O O O Si O O Si O Si O O O O Si O O Si O O Si Si O O Si Si O Si Si O O O O Hf O O O O O O O O O Hf Hf O Hf Hf O O Hf O Hf O O O Hf O Hf Hf O O O O O O Hf Hf O O O Hf Hf O O Hf O Hf O O Hf O O O Hf O O O O Hf Hf O Hf O O O Hf O O O O Hf Hf O O Sm O O O Sm Sm O Sm Ga O O O O O Sm Ga O Sm", "tags": "10001001100001100100101100100110101011111001100111110011100001001111001122121112221222121112211211212121222122111212121122221221111222112111212111111111111111111111", "positions_angstrom": [[6.416, 9.677, 9.54], [10.329, 9.98, 5.373], [3.38, 1.358, 6.076], [6.757, 5.049, 8.27], [0.58, 9.769, 10.011], [6.169, 8.656, 5.573], [4.841, 9.188, 7.755], [6.624, 0.374, 12.804], [8.658, 6.309, 14.222], [3.032, 5.545, 5.148], [8.821, 7.913, 5.449], [7.364, 7.682, 6.116], [7.902, 3.769, 6.301], [4.83, 7.7, 10.031], [7.584, 1.674, 12.38], [0.332, 0.782, 6.191], [10.494, 8.426, 7.481], [3.42, 2.528, 9.004], [10.331, 9.633, 8.57], [9.469, 2.91, 8.297], [10.172, 2.412, 10.702], [4.723, 3.605, 8.897], [5.635, 5.455, 10.678], [3.784, 1.991, 10.507], [10.488, 4.592, 6.593], [1.016, 7.548, 5.182], [0.252, 3.105, 9.388], [3.54, 8.05, 5.81], [9.413, 3.357, 6.736], [5.989, 7.001, 10.973], [2.7, 0.137, 12.21], [0.295, 0.471, 7.795], [1.034, 7.72, 12.202], [10.304, 8.426, 5.851], [5.989, 7.364, 12.5], [1.853, 0.997, 5.756], [3.886, 0.552, 11.181], [6.062, 0.204, 14.293], [7.14, 3.263, 12.21], [5.004, 5.244, 14.667], [3.092, 8.891, 15.328], [9.912, 2.078, 5.869], [6.963, 6.157, 5.813], [6.917, 3.386, 10.584], [0.704, 4.692, 9.054], [3.625, 4.202, 5.914], [1.872, 6.428, 7.313], [7.449, 7.409, 10.268], [7.543, 8.566, 9.153], [3.707, 10.002, 9.958], [6.007, 4.346, 9.575], [0.157, 10.421, 12.794], [3.558, 1.579, 7.683], [3.666, 2.724, 5.224], [5.79, 3.316, 13.117], [4.893, 9.136, 9.333], [8.371, 4.091, 12.852], [4.324, 0.111, 5.609], [2.386, 6.914, 5.83], [5.187, 4.408, 6.282], [7.48, 7.823, 7.716], [8.31, 10.016, 16.507], [4.714, 9.126, 6.154], [2.556, 3.998, 7.138], [7.69, 9.7, 12.536], [9.255, 4.77, 14.072], [4.945, 3.644, 14.483], [3.367, 10.495, 15.529], [6.7, 4.818, 6.659], [1.29, 4.928, 7.549], [0.378, 4.83, 13.805], [8.813, 9.604, 9.184], [6.359, 5.699, 23.788], [1.109, 8.453, 22.027], [1.101, 6.008, 17.472], [1.1, 5.725, 21.836], [5.66, 2.994, 15.853], [7.982, 2.225, 18.275], [5.153, 1.994, 18.422], [4.613, 8.455, 22.015], [4.611, 0.48, 21.83], [6.359, 0.449, 23.783], [2.52, 1.691, 19.712], [2.856, 5.7, 23.782], [9.862, 9.573, 22.325], [8.107, 1.736, 23.42], [1.256, 9.266, 18.274], [8.108, 6.985, 23.417], [0.973, 0.198, 19.606], [6.646, 9.878, 16.629], [2.824, 4.292, 20.168], [4.609, 1.738, 23.414], [4.608, 3.203, 22.025], [4.32, 0.774, 19.742], [6.221, 4.49, 19.974], [9.859, 8.137, 23.852], [8.653, 8.737, 15.547], [8.426, 0.72, 19.715], [6.357, 8.14, 23.839], [4.319, 5.567, 19.655], [4.608, 6.99, 23.409], [7.822, 4.926, 17.881], [6.356, 2.89, 23.849], [6.408, 10.166, 19.997], [1.105, 3.2, 22.024], [9.856, 5.696, 23.788], [8.115, 8.45, 22.027], [6.371, 8.746, 18.461], [9.854, 4.32, 22.317], [9.855, 2.888, 23.845], [7.539, 7.42, 19.209], [10.059, 1.815, 20.239], [8.445, 5.71, 19.621], [2.855, 4.321, 22.317], [9.791, 9.778, 20.261], [2.862, 8.139, 23.838], [2.994, 8.471, 18.641], [9.862, 0.447, 23.796], [9.875, 2.521, 16.707], [5.335, 0.408, 11.83], [2.856, 2.889, 23.844], [2.862, 9.572, 22.314], [8.114, 0.474, 21.839], [4.61, 5.725, 21.832], [4.839, 5.033, 17.751], [1.107, 1.736, 23.416], [2.863, 0.448, 23.781], [4.846, 7.527, 19.181], [2.53, 6.516, 18.854], [6.272, 7.243, 16.471], [6.379, 3.568, 18.023], [6.359, 4.321, 22.319], [8.105, 3.196, 22.025], [1.106, 6.987, 23.416], [9.87, 6.463, 18.42], [8.981, 0.873, 15.963], [8.106, 5.724, 21.836], [0.964, 3.196, 19.588], [0.605, 4.07, 17.766], [0.863, 2.486, 15.302], [1.104, 0.478, 21.836], [2.89, 9.732, 20.243], [6.365, 9.572, 22.314], [4.444, 6.33, 16.16], [9.011, 4.077, 15.546], [4.437, 9.952, 18.154], [5.152, 0.875, 16.305], [2.512, 5.288, 16.021], [8.47, 9.851, 18.128], [0.498, 1.546, 18.067], [6.547, 8.338, 14.28], [8.538, 6.532, 16.53], [1.649, 9.053, 14.647], [10.448, 7.792, 14.01], [1.342, 9.356, 11.665], [9.925, 4.426, 20.234], [1.784, 2.538, 9.148], [3.38, 3.096, 14.315], [4.332, 8.073, 14.683], [0.185, 6.805, 15.955], [9.29, 0.529, 11.291], [1.78, 4.078, 14.831], [3.019, 7.907, 16.663], [1.704, 0.782, 14.161]]}, "structure_after_r2SCAN": {"cell_angstrom": [10.5, 10.5, 29.0], "elements": "O O Si O O O O Si O O O Si O O O Si O Si Si O O O O O O O Si O Si Si O O O Si O O Si O Si O Si O O O O Si O O Si O Si O O O O Si O O Si O O Si Si O O Si Si O Si Si O O O O Hf O O O O O O O O O Hf Hf O Hf Hf O O Hf O Hf O O O Hf O Hf Hf O O O O O O Hf Hf O O O Hf Hf O O Hf O Hf O O Hf O O O Hf O O O O Hf Hf O Hf O O O Hf O O O O Hf Hf O O Sm O O O Sm Sm O Sm Ga O O O O O Sm Ga O Sm", "tags": "10001001100001100100101100100110101011111001100111110011100001001111001122121112221222121112211211212121222122111212121122221221111222112111212111111111111111111111", "positions_angstrom": [[6.422, 9.757, 9.505], [10.329, 9.98, 5.373], [3.38, 1.358, 6.076], [6.757, 5.049, 8.27], [0.597, 9.758, 9.975], [6.169, 8.656, 5.573], [4.841, 9.188, 7.755], [6.573, 0.522, 12.744], [8.588, 6.422, 14.22], [3.032, 5.545, 5.148], [8.821, 7.913, 5.449], [7.364, 7.682, 6.116], [7.902, 3.769, 6.301], [4.784, 7.841, 10.074], [7.572, 1.799, 12.366], [0.332, 0.782, 6.191], [10.494, 8.426, 7.481], [3.384, 2.57, 8.973], [10.331, 9.633, 8.57], [9.469, 2.91, 8.297], [10.195, 2.498, 10.732], [4.723, 3.605, 8.897], [5.492, 5.521, 10.553], [3.666, 2.133, 10.523], [10.488, 4.592, 6.593], [1.016, 7.548, 5.182], [0.245, 3.146, 9.386], [3.54, 8.05, 5.81], [9.413, 3.357, 6.736], [5.929, 7.024, 10.915], [2.573, 0.28, 12.186], [0.295, 0.471, 7.795], [1.372, 7.675, 12.026], [10.304, 8.426, 5.851], [6.004, 7.261, 12.45], [1.853, 0.997, 5.756], [3.789, 0.699, 11.198], [6.125, 0.33, 14.255], [7.223, 3.408, 12.188], [5.274, 5.58, 14.695], [3.137, 9.06, 15.183], [9.912, 2.078, 5.869], [6.963, 6.157, 5.813], [6.959, 3.517, 10.573], [0.7, 4.724, 9.054], [3.625, 4.202, 5.914], [1.872, 6.428, 7.313], [7.398, 7.44, 10.234], [7.511, 8.598, 9.129], [3.713, 10.156, 9.95], [5.982, 4.38, 9.557], [0.026, 10.17, 12.697], [3.558, 1.579, 7.683], [3.666, 2.724, 5.224], [5.906, 3.588, 13.103], [4.878, 9.251, 9.338], [8.492, 4.211, 12.776], [4.324, 0.111, 5.609], [2.386, 6.914, 5.83], [5.187, 4.408, 6.282], [7.48, 7.823, 7.716], [8.511, 10.29, 16.379], [4.714, 9.126, 6.154], [2.556, 3.998, 7.138], [7.544, 9.802, 12.352], [9.254, 4.915, 14.059], [5.107, 3.994, 14.464], [3.306, 10.678, 15.337], [6.7, 4.818, 6.659], [1.29, 4.928, 7.549], [0.384, 5.132, 13.8], [8.806, 9.604, 9.152], [6.455, 5.896, 23.688], [1.205, 8.65, 21.928], [1.176, 6.214, 17.458], [1.197, 5.923, 21.736], [5.824, 3.289, 15.813], [8.179, 2.4, 18.037], [5.331, 2.251, 18.427], [4.709, 8.652, 21.916], [4.708, 0.677, 21.731], [6.456, 0.646, 23.684], [2.648, 1.9, 19.66], [2.953, 5.898, 23.682], [9.958, 9.77, 22.225], [8.203, 1.933, 23.321], [1.357, 9.438, 18.184], [8.204, 7.182, 23.318], [1.076, 0.389, 19.494], [6.864, 10.317, 16.662], [2.932, 4.517, 20.066], [4.705, 1.935, 23.314], [4.704, 3.401, 21.925], [4.437, 0.991, 19.664], [6.359, 4.745, 19.896], [9.955, 8.335, 23.753], [8.703, 8.977, 15.425], [8.536, 0.867, 19.578], [6.453, 8.338, 23.74], [4.452, 5.773, 19.574], [4.705, 7.187, 23.309], [8.0, 5.088, 17.84], [6.453, 3.087, 23.749], [6.54, 10.377, 19.867], [1.201, 3.398, 21.925], [9.952, 5.893, 23.688], [8.211, 8.647, 21.928], [6.415, 8.931, 18.297], [9.95, 4.517, 22.218], [9.952, 3.085, 23.746], [7.686, 7.62, 18.919], [10.149, 1.994, 20.103], [8.538, 5.906, 19.587], [2.952, 4.518, 22.218], [9.897, 9.964, 20.173], [2.958, 8.337, 23.739], [3.106, 8.695, 18.557], [9.958, 0.645, 23.697], [9.952, 2.751, 16.697], [5.24, 0.62, 11.852], [2.952, 3.086, 23.745], [2.958, 9.77, 22.214], [8.21, 0.671, 21.74], [4.706, 5.922, 21.732], [4.989, 5.248, 17.667], [1.203, 1.934, 23.317], [2.959, 0.646, 23.682], [4.96, 7.755, 19.157], [2.706, 6.722, 18.714], [6.22, 7.656, 16.523], [6.515, 3.778, 17.865], [6.455, 4.519, 22.219], [8.201, 3.394, 21.925], [1.202, 7.184, 23.317], [10.038, 6.688, 18.484], [9.386, 1.01, 15.733], [8.202, 5.922, 21.736], [1.079, 3.377, 19.511], [0.685, 4.287, 17.706], [0.969, 2.786, 15.246], [1.2, 0.675, 21.736], [2.99, 9.94, 20.152], [6.462, 9.77, 22.214], [4.474, 6.567, 16.154], [9.028, 4.143, 15.467], [4.516, 10.194, 18.049], [5.143, 1.111, 16.175], [2.613, 5.558, 15.952], [8.837, 10.123, 17.964], [0.702, 1.777, 17.979], [6.634, 8.376, 14.153], [8.624, 6.906, 16.608], [1.652, 9.048, 14.594], [10.571, 7.691, 13.777], [1.428, 9.358, 11.586], [10.0, 4.598, 20.143], [1.742, 2.548, 9.062], [3.557, 3.5, 14.316], [4.351, 8.239, 14.525], [0.252, 6.956, 15.933], [9.222, 0.528, 11.174], [1.891, 4.32, 14.77], [3.158, 8.194, 16.587], [1.316, 0.79, 14.228]]}, "notes_on_the_results": {"known_limit": "Where our DFT code holds a lanthanide's 4f shell in the core, it uses pslibrary's PAW files with an added f projector. That projector was set by agreement with VASP, so a repeat in VASP isn't wholly independent. "}, "run_times": ["melt and quench of 2 cells with the learned potential PET-MAD, 64 runs (164 atoms): 3,313 to 5,301 s each on 4 vCPUs (AMD EPYC, Intel Xeon).", "r²SCAN relaxation in our DFT code, 128 runs (164 atoms): 157 to 1,051 s each on 16 vCPUs (AMD EPYC, Intel Xeon).", "HSE06 single point in our DFT code, 4 runs (164 atoms): 526 to 1,251 s each on 16 vCPUs (AMD EPYC, Intel Xeon)."]}